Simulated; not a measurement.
{"formula": "Rb2TeO3", "space_group": "P-3", "property": "effective masses", "method": {"name": "r²SCAN without spin–orbit coupling or phonons, as the bare bands' conductivity masses, averaged over each edge's carriers at 300 K", "program": "The DFT code and BoltzTraP2 26.3.1", "known_error": "We have no test on bands as narrow as its holes', whose masses depend strongly on the functional, and whose real carriers often hop as small polarons, while in our tests the electrons' masses of 12 semiconductors were 8% off HSE06's."}, "notes": ["A carrier's mass is the harmonic mean over directions.", "The distance to the next band is the least at one k-point, among the states within 0.1 eV of the edge.", "Coordinates of k are in the reciprocal axes of the conventional cell.", "The remaining notes are on the crystal's structure and ground state.", "The gap in r²SCAN is typically 20 to 30% too narrow, by our tests."], "values": {"electron_mass_mₑ": 1.2, "electron_masses_by_direction_mₑ": {"in the ab plane": 1.0, "along c": 2.0}, "electron_density_of_states_mass_mₑ": 1.9, "effective_density_of_conduction_states_at_300_K_per_cm3": 6.8e+19, "conduction_bottom_at": "near k = (0.33, 0.33, 0.21)", "distance_to_the_next_conduction_band_eV": 0.7, "hole_mass_mₑ": 3.7, "hole_masses_by_direction_mₑ": {"in the ab plane": 6.5, "along c": 2.0}, "hole_density_of_states_mass_mₑ": 3.4, "effective_density_of_valence_states_at_300_K_per_cm3": 1.6e+20, "valence_top_at": "A", "distance_to_the_next_valence_band_eV": 0.09}, "structure": {"cell": {"a": 6.53, "c": 7.447}, "sites": [["Rb", "1a", 0, 0, 0], ["Rb", "1b", 0, 0, 0.5], ["Rb", "2d", "1/3", "2/3", 0.1282], ["Te", "2d", "1/3", "2/3", 0.651], ["O", "6g", 0.1214, 0.3857, 0.7648]], "relaxed_in": "r²SCAN", "starting_structure": "a calculated one from the Alexandria database"}, "ground_state": {"method": "r²SCAN", "program": "dft", "energy_above_hull_meV_per_atom": 0, "magnetic_order": "none"}, "run_times": {"this_property": ["r²SCAN single point with band energies, 2 runs (12 atoms, 36 k-points): 9 s (bands at 1 k-point) and 19 s (bands at 44 k-points) on 4 vCPUs (Intel Xeon).", "r²SCAN single point with band energies, 4 runs (12 atoms, 36 k-points): from 9 s (bands at 133 k-points) to 35 s (bands at 320 k-points) on 16 vCPUs (Intel Xeon), summing to 98 s.", "BoltzTraP2, band interpolation and Boltzmann transport (12 atoms, 6 bands, 419 irreducible k-points): 6 s on 4 vCPUs (AMD EPYC).", "Together these used 28 vCPU-minutes."]}}